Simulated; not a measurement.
{"formula": "WTe2", "space_group": "P6_3/mmc", "property": "refractive index and optical absorption", "method": {"name": "r²SCAN+rVV10 by independent particles, moved to HSE06's gap, without excitons, local fields, phonons or spin–orbit coupling", "program": "dft", "known_error": "In our tests on 54 crystals with direct gaps over 1.2 eV, it missed the refractive index measured below the gap by 3% on average, while Abbe numbers were about a quarter too high, and absorption near the edge was often only half the measured."}, "notes": ["Local fields would lower the index and the absorption most for light polarised perpendicular to its layers. In our tests on four layered semiconductors, that index less the one within the layers was 0.2 to 0.6 too high, so a large birefringence may be half the real one, and a small one many times too small or of the wrong sign. If p, d or f levels of W and Te form a band edge, spin–orbit coupling mixes them, which can shrink the spread between polarisations.", "The onsets share the error of HSE06's gap. In our tests on 150 semiconductors to which it gave 1 to 4 eV, HSE06 missed the measured gap by 0.3 eV on average, and was up to about 1 eV too narrow in ionic ones.", "The remaining notes are on the crystal's structure and ground state.", "A real form can lie above another if it is made at high pressure or temperature. DFT can also misrank two forms, as r²SCAN puts rutile above anatase, and hcp Co above bcc.", "Without spin–orbit coupling, a narrow gap in r²SCAN+rVV10 of a compound of Sb, Te, Hg or Tl can be too wide as well as too narrow.", "With spin–orbit coupling a gap in r²SCAN+rVV10 is usually too narrow, so it needn't be nearer the real one than the gap without."], "caution": "Some of these results are doubtful; see the notes after them.", "values": {"refractive_index_at_long_wavelengths": 3.77, "electronic_permittivity": 14.2, "refractive_index_at_589_nm": 4.49, "refractive_index_at_589_nm_by_polarisation": {"across c": 4.83, "along c": 3.8}, "birefringence_at_long_wavelengths": 0.746, "birefringence_at_589_nm": 1.033, "abbe_number": null, "onset_of_direct_absorption_at_1_per_μm_eV": 1.36, "onset_above_band_gap_eV": 0.12, "onset_of_direct_absorption_at_10_per_μm_eV": 1.61, "direct_absorption_at_589_nm_per_μm": 22, "efficiency_of_an_ideal_solar_cell_0.5_μm_thick_by_direct_absorption_percent": 29.5}, "structure": {"cell": {"a": 3.539, "c": 14.211}, "sites": [["W", "2c", "1/3", "2/3", 0.25], ["Te", "4f", "1/3", "2/3", 0.6234]], "relaxed_in": "r²SCAN+rVV10", "starting_structure": "a calculated one from the Materials Project"}, "ground_state": {"method": "r²SCAN+rVV10", "program": "dft", "energy_above_hull_meV_per_atom": 30, "magnetic_order": "none"}, "notes_on_the_results": {"notes": ["Every transition is moved up by 0.29 eV, which makes the least direct gap 1.36 eV, as in HSE06. The band gap in HSE06 is 1.24 eV, and without phonons nothing is absorbed between the two.", "The transition across r²SCAN+rVV10's least direct gap, at K, is allowed: its Kane energy 2|p|²/m is 2.2 eV, as a mean over polarisations (3.4 across c and 0.00 along c). That is summed over the 2 transitions within about 0.03 eV of the lowest.", "Some polarisation reaches 1 per μm at 1.36 eV, and at 1.88 eV all of them do, a spread of 0.52 eV. By axis, it is first reached at 1.36 eV across c and 1.88 eV along c.", "Up to 8 eV, the mean ε₂, smoothed, has 5 peaks, of which the lowest in energy and the most prominent are 15 at 2.7 eV, 16 at 3.4 eV, 18 at 4.7 eV and 14 at 5.5 eV.", "Light of 589 nm lies above the direct gap, so the index there is the real part of a complex one, which we haven't tested and which can change fast with the wavelength. The mean index rises by 0.0242 from 656 to 486 nm, for an Abbe number of 143.9, which doesn't count, since the crystal absorbs at or near those wavelengths.", "Sunlight (AM1.5G) offers 37.9 mA/cm² above the band gap of 1.24 eV, of which a film 500 nm thick on a mirror, with no reflection at its front, absorbs 33.9. With only the radiative loss of a perfect absorber with that gap, a film's efficiency would be 29.5%.", "Spin–orbit coupling, which is left out, narrows the least direct gap by 0.31 eV, and may move the onsets by as much. A solar cell's efficiency could be far from this one.", "The remaining notes are on the crystal's structure and ground state.", "The crystal lies 30 meV per atom above another structure of this formula, one from the Materials Project in space group Pmn2_1."]}, "run_times": {"this_property": ["HSE06 single point with band energies (6 atoms, 128 k-points, bands at 2 k-points): 43 s on 16 vCPUs (Intel Xeon).", "r²SCAN+rVV10 single point with independent-particle optics, 2 runs (6 atoms, 128 k-points): 9 s (1 k-point for the optics, 20 empty bands) and 2.8 min (39 empty bands) on 4 vCPUs (AMD EPYC).", "Together these used 23 vCPU-minutes."]}}